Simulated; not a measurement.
{"formula": "Ta2WSe2S4", "space_group": "P3m1", "property": "orbital make-up of the electronic states", "method": {"name": "r²SCAN+rVV10, with Löwdin's projections of the states", "program": "our DFT code", "known_error": "In our tests on 61 crystals, our DFT code and VASP agreed within 0.05 eV on a centre and 1 point on a share nine times in ten, but another choice of orbitals often changes a share by 10 to 60% of itself, and typically moves a centre by 0.1 eV, or by 0.3 for an early metal's d and 0.7 for a metal's p."}, "notes": ["Our DFT code projects the states on free atoms' orbitals, made orthogonal by Löwdin's method, and our own script averages over energy, so counts and shares are approximate.", "A shell's centre is the mean energy of the middle 80% of its filled states, over all its element's atoms, and its marks are the means around their 10% and 90% points. Its count includes its share of the bonds, so a formally empty shell has one too.", "Energies are from the Fermi level, and states are counted down to −17 eV. A shell may have gaps between its marks, so its centre is a mean and needn't be a level. Weight in a distant band can pull a mark far out, and the centre too.", "Densities of states are of both spins, and are converged to about 5%, except beside narrow peaks and in dips. Those at the Fermi level are averaged over about 0.1 eV, so beside a steep edge they take in its tail.", "The rest of the states lies in shells that aren't named, such as most elements' outer s, or in no orbital, as between the atoms. Most metals' empty p shells aren't projected on, so their neighbours' counts and shares take in part of that weight.", "These states are calculated without spin–orbit coupling, which would split Se 4p, Ta 5d and W 5d."], "caution": "The crystal's structure or ground state is in some doubt; see the notes after the results.", "values": {"filled_shells": {"Ta 5d": {"electrons_per_atom": 3.8, "centre_eV": null, "lower_mark_eV": null, "upper_mark_eV": -0.5}, "W 5d": {"electrons_per_atom": 5.0, "centre_eV": -2.82, "lower_mark_eV": null, "upper_mark_eV": -0.5}, "Se 4p": {"electrons_per_atom": 4.2, "centre_eV": -3.34, "lower_mark_eV": -5.7, "upper_mark_eV": -1.2}, "S 3p": {"electrons_per_atom": 4.4, "centre_eV": -3.36, "lower_mark_eV": -5.6, "upper_mark_eV": -1.5}}, "states_at_the_fermi_level_per_eV_per_atom": 0.43, "mean_states_per_eV_per_atom_in_ranges_from_the_fermi_level": {"−1.5 to 0 eV": 0.43, "−0.3 to 0 eV": 0.36, "0 to 0.3 eV": 0.37, "0 to 1.5 eV": 0.15}, "shares_at_the_fermi_level_percent": {"Ta 5d": 64, "S 3p": 18, "W 5d": 9, "Se 4p": 3, "the rest": 6}, "states_at_the_fermi_level_per_eV_per_atom_of_its_element": {"Ta 5d": 1.23, "W 5d": 0.35, "Se 4p": 0.056, "S 3p": 0.17}}, "structure": {"cell": {"a": 3.317, "c": 19.406}, "sites": [["Ta", "1a", 0, 0, 0], ["Ta", "1b", "1/3", "2/3", 0.3176], ["W", "1a", 0, 0, 0.6449], ["Se", "1b", "1/3", "2/3", 0.5594], ["Se", "1b", "1/3", "2/3", 0.7304], ["S", "1a", 0, 0, 0.2374], ["S", "1a", 0, 0, 0.398], ["S", "1b", "1/3", "2/3", 0.0802], ["S", "1b", "1/3", "2/3", 0.9196]], "relaxed_in": "r²SCAN+rVV10", "starting_structure": "a calculated one from the Alexandria database"}, "ground_state": {"method": "r²SCAN+rVV10", "program": "our DFT code", "energy_above_hull_meV_per_atom": 21, "magnetic_order": "ferromagnetic", "kind_of_order_is_decided_in_this_method": false}, "notes_on_the_results": {"notes": ["Part of Ta 5d lies far down, among the s bands, which pull its lower mark down to −10.0 eV, and can pull its centre too, which comes out at −3.59 eV, so neither is given as a value.", "Part of W 5d lies far down, among the s bands, which pull its lower mark down to −7.8 eV, so that isn't given as a value.", "Within 1.5 eV of the Fermi level the density of states, per eV and atom and averaged over about 0.1 eV, is highest (0.68) at the lower end of that range. Within 1.5 eV of the Fermi level it is lowest (0.012) at the upper end of that range.", "The remaining notes are on the crystal's structure and ground state.", "The magnetic order is undecided, since the lowest states are too close to rank with confidence. DFT often gives a metal weak moments that the real one lacks, so this one's may not be real."]}, "run_times": {"this_property": ["Our DFT code, r²SCAN+rVV10 single point with density of states, 2 runs (9 atoms, 2,116-point k-mesh for the density of states, spin-polarised): 79 s (432 k-points) and 1.8 min (1,083 k-points) on 16 vCPUs (AMD EPYC)."]}}